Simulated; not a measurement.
{"fragment": "SiCl3N(CH3)2", "formula": "SiC2H6NCl3", "face": "C49-TiSi₂(021)", "about": "Part of a network of reactions for the thermal atomic layer deposition of TiSi2 on itself. The slab was cut from the crystal at rev-vdW-DF2's lattice (a = 3.537, b = 13.585, c = 3.572 Å), and is 8.6 Å thick, with its lowest 56% of atoms held and Si outermost. In rev-vdW-DF2 it had the lowest surface energy, by only 0.1%, of 34 endings of 9 low-index faces that aren't polar, each in its smallest cell, at chemical potentials midway between those of the film's equilibria with its two neighbouring solids. In rev-vdW-DF2's tests of this slab with Cl, CO and an adatom, a finer k-mesh than the energies' moved an energy of adsorption by up to 0.010 eV (0.7%), a wider cell (where the site was the same) by 0.01 eV (0.8%), and more held layers by 0.04 eV (3.3%), where the percentages are of those energies' mean size. By rev-vdW-DF2's static energies this ending would take up more Si even at the film's Si-poor limit, so a lone fragment here binds to a face that would probably be partly covered. The solid TiSi2 of a cycle's reactions is the usual form, against which this one's static energy is -0.015 eV an atom in rev-vdW-DF2. The film is taken to be this form of the crystal, though it may grow in another, or be amorphous.", "method": "Plane-wave PAW DFT. rev-vdW-DF2 made the structures and vibrations, from starts that learned potentials proposed, and r²SCAN+rVV10, optB88-vdW and RPBE are single points on those structures. optB88-vdW is close kin to rev-vdW-DF2, so their agreement shows little, and RPBE has no dispersion, so it binds large fragments too weakly. A star marks what is adsorbed. Each fragment is alone in its cell on a clean face, where a film that grows is crowded and rough. Energies are electronic, with no zero-point energy unless they say so. The slab is Ti30Si60, with its lowest 50 atoms held, in a cell of 1.36 nm² by 27.5 Å, with a dipole correction. Its k-mesh is 2×2 shifted for structures and 3×3 for energies, which are extrapolated from a Gaussian smearing of 0.2 eV. Each energy had a search for lower electronic states. rev-vdW-DF2's also tested for a magnet, and the other methods have spin only where it found one. Free molecules and solids were relaxed in rev-vdW-DF2 too, in cells and meshes of their own, and each method has one cutoff for them and the slab. Atoms count as bonded within 1.22 times the sum of their covalent radii plus 0.1 Å, and hollows of different stacking aren't told apart. Wavenumbers are with the slab held still, so by the reduced mass the stretch of a bond to one of its atoms is too low, by up to about half where that atom is much the lighter.", "search": "The learned potential PET-MAD relaxed 112 starts, which were made by bringing the free molecule down onto the face, so a form that lies behind a barrier isn't among them. It then tried 96 changes to the lowest. Another learned potential relaxed 144 more starts. DFT relaxed 5 of the proposed structures.", "known_errors": ["Against 9 binding energies of H, O and small molecules on Ru, Rh and Ir, derived from measurements, the mean absolute error was 0.33 eV (29% of the mean size) in rev-vdW-DF2, 0.49 (43%) in r²SCAN+rVV10, 0.33 (29%) in optB88-vdW and 0.29 (25%) in RPBE. In rev-vdW-DF2, all of them were too strong. RPBE's error is mostly that of NH₃ and two alkanes, which it binds too weakly or not at all. In rev-vdW-DF2, 7 differences between them of over 0.2 eV (0.61 on average) were 25% off, and 100% had the right sign. So rev-vdW-DF2 missed our pass mark (0.2 eV and 25%, with differences under 50% off and 85% right in sign). Trends between faces are barely tested. No measured case had a halogen, a precursor or a large ligand, or was on Mo or a compound.", "A random 75 early fragments were searched again, about three times as hard and from another seed. In rev-vdW-DF2 that found a state over 0.1 eV lower (3% of a mean formation energy) in 6 of them, by at most 0.8 eV. The larger ones among them had had about 50 to 65 starts on PET-MAD, where later ones have 112."], "adsorption_energy_eV": {"reaction": "SiCl3N(CH3)2(g) → SiCl3N(CH3)2*", "rev-vdW-DF2": -0.68, "r²SCAN+rVV10": -0.7, "optB88-vdW": -0.81, "RPBE": 0.32, "range": "1.13 eV, 180% of their mean size (0.13 eV without RPBE)", "signs": "differ, but only by RPBE's"}, "formation_energy_eV": {"reaction": "2 CH4(g) + NH3(g) + SiH4(g) + 3 HCl(g) → SiCl3N(CH3)2* + 6 H2(g)", "rev-vdW-DF2": -1.77, "r²SCAN+rVV10": -1.7, "optB88-vdW": -2.02, "RPBE": 0.13, "range": "2.15 eV, 153% of their mean size (0.32 eV without RPBE)", "signs": "differ, but only by RPBE's"}, "desorption": {"about": "Whole, by detailed balance with an ideal gas, assuming that every collision sticks with no barrier, on 15 sites a nm². It may react sooner. The adsorbate's atoms vibrate harmonically on a rigid slab, with imaginary modes and those under 50 cm⁻¹ raised to that, which understates the entropy of what is loosely bound.", "°C": [200, 300, 400], "rev-vdW-DF2_zero_point_change_on_adsorbing_eV": 0.02, "free_energy_of_adsorption_at_10_Pa_eV": {"rev-vdW-DF2": [0.68, 0.95, 1.22], "r²SCAN+rVV10": [0.67, 0.94, 1.21], "optB88-vdW": [0.56, 0.83, 1.1]}, "log10_rate_constant_per_s": {"rev-vdW-DF2": [11.0, 12.1, 12.9], "r²SCAN+rVV10": [10.9, 12.0, 12.8], "optB88-vdW": [9.8, 11.1, 11.9], "range": [1.2, 1.0, 1.0]}, "unbound_at_this_structure_or_too_weakly_bound_for_a_rate_in": ["RPBE"]}, "in_rev-vdW-DF2": {"bonded": "no bond to the slab", "bonds_to_the_slab_Å": "none, and the nearest contact is 2.79 Å", "own_bonds_Å": {"C1–N5": 1.47, "N5–C6": 1.47, "N5–Si10": 1.73, "Si10–Cl11": 2.04, "Si10–Cl12": 2.04, "Si10–Cl13": 2.06}, "bader_charge_e": -0.01, "bader_charges_e": {"C1": 0.3, "N5": -1.43, "C6": 0.3, "Si10": 2.92, "Cl11": -0.74, "Cl12": -0.74, "Cl13": -0.73}, "work_function_eV": {"clean": 4.95, "with_it": 4.62}, "largest_move_of_a_slab_atom_Å": 0.04, "wavenumbers_cm-1": "16 23 34 43 45 46 128 140 148 175 182 213 226 242 318 331 369 442 571 594 680 945 1035 1075 1120 1125 1243 1390 1415 1420 1435 1438 1457 2895 2898 2947 2950 3029 3030", "poses_and_their_eV_above_it_on_the_structures_mesh": [["no bond to the slab", 0.0], ["no bond to the slab", 0.02]], "structure_Å": "C1 0.00 0.00 2.94; H2 -0.52 -0.59 2.16; H3 -0.30 -0.39 3.93; H4 1.08 -0.13 2.81; N5 -0.37 1.42 2.79; C6 -1.83 1.59 2.94; H7 -2.17 1.24 3.93; H8 -2.34 1.01 2.16; H9 -2.10 2.65 2.81; Si10 0.65 2.59 3.54; Cl11 2.58 2.26 2.97; Cl12 0.06 4.46 2.98; Cl13 0.55 2.47 5.59"}, "run_times": ["a search for a fragment's poses with the learned potential PET-MAD (103 atoms): 965 s on 16 vCPUs (AMD EPYC).", "relaxations with a learned potential, and not DFT (103 atoms): 17 s on one shared H100.", "rev-vdW-DF2 relaxation of a slab, 6 runs (90 to 103 atoms): 52 to 846 s each on 16 vCPUs (AMD EPYC, Intel Xeon).", "rev-vdW-DF2 single point on a slab, with a search for lower electronic states, 3 runs (90 to 103 atoms): 22 to 424 s each on 16 vCPUs (AMD EPYC, Intel Xeon).", "r²SCAN+rVV10 single point on a slab, with a search for lower electronic states, 2 runs (90 to 103 atoms): 124 to 371 s each on 16 vCPUs (AMD EPYC, Intel Xeon).", "optB88-vdW single point on a slab, with a search for lower electronic states, 2 runs (90 to 103 atoms): 68 to 74 s each on 16 vCPUs (AMD EPYC, Intel Xeon).", "RPBE single point on a slab, with a search for lower electronic states, 2 runs (90 to 103 atoms): 38 to 70 s each on 16 vCPUs (AMD EPYC).", "rev-vdW-DF2 force constants of an adsorbate by finite differences in the DFT code, 3 runs (103 atoms): 476 to 2,441 s each on 16 vCPUs (AMD EPYC, Intel Xeon)."]}